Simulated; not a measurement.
{"formula": "Zr2CrAl3", "space_group": "P6_3/mmc", "property": "relaxed structure and formation energy", "method": {"name": "r²SCAN", "program": "dft", "known_error": "On magnetic metals in our tests, it missed measured formation enthalpies by 0.08 eV per atom and volumes by 2% on average. Its competing phases and elements may have used any of our builds. Put on one zero, their energies agreed within 0.13 meV per atom in nine of ten, but about one magnetic run in fifty ended in another state."}, "notes": ["A learned potential took the relaxation's first steps, and DFT finished it. No distortion of lower symmetry was looked for, except any that an order of spins or orbitals brings, so the crystal may be unstable against one.", "The hull is built from a list of measured and predicted phases of these elements, in the same method. Most of those were relaxed by a learned potential and then loosely by DFT, which in a few left the potential's cell as it was.", "In our tests the cohesive energies of 22 transition metals missed by 0.4 eV per atom on average, and a compound carries its elements' errors in proportion.", "The states at the Fermi level are averaged over about 0.1 eV.", "The formation energy is relative to ω-Zr (lower in r²SCAN than its usual form), antiferromagnetic bcc Cr and fcc Al.", "r²SCAN puts the magnetic metals Cr, Fe and Co too low in energy beside many of their compounds, so one that has been made can seem unstable, most of all where that element is among its competing phases. In our tests, the formation energies of CoSb, Co₂P, Zr₂Co, HfCo₂, FeGe, FeSi and Cr₃Si lay about 0.1 to 0.2 eV per atom above measured ones, but those of Pt's alloys with Cr or Fe (CrPt₃, FePt, FePt₃ and Fe₃Pt) lay about as far below.", "r²SCAN can give a metal moments that are too large, or that the real one lacks, and can choose the wrong order."], "structure": {"cell": {"a": 5.343, "c": 8.597}, "sites": [["Zr", "4f", "1/3", "2/3", 0.0566], ["Cr", "2a", 0, 0, 0], ["Al", "6h", 0.8305, 0.661, 0.25]], "relaxed_in": "r²SCAN", "before_relaxation": {"source": "a calculated one from the Alexandria database", "space_group": "P6_3/mmc", "cell": {"a": 5.335, "c": 8.552}, "sites": [["Zr", "4f", "1/3", "2/3", 0.0537], ["Cr", "2a", 0, 0, 0], ["Al", "6h", 0.8321, 0.6642, 0.25]]}}, "values": {"formation_energy_eV_per_atom": -0.475, "energy_above_hull_meV_per_atom": 9, "cohesive_energy_eV_per_atom": 4.75, "band_gap_eV": 0.0, "states_at_fermi_level_per_eV_per_atom": 0.52, "unenhanced_sommerfeld_coefficient_mJ_per_K2_per_mol_of_atoms": 1.23, "density_g_per_cm3": 4.93, "volume_Å3_per_atom": 17.71, "magnetic_order": "ferromagnetic", "kind_of_order_is_decided_in_this_method": true, "net_moment_μB_per_formula_unit": 2.37, "dimensions_of_bonding": 3, "is_polar": false, "nearest_neighbours_Å": {"Al–Al": 2.63, "Cr–Al": 2.66, "Zr–Al": 3.04}, "neighbours": {"Zr": "9 Al (3 at 3.04 and 6 at 3.15 Å), 3 Cr at 3.12 Å and 4 Zr (3 at 3.23 and 1 at 3.33 Å)", "Cr": "6 Al at 2.66 Å and 6 Zr at 3.12 Å [icosahedron]", "Al": "4 Al (2 at 2.63 and 2 at 2.72 Å), 2 Cr at 2.66 Å and 6 Zr (2 at 3.04 and 4 at 3.15 Å) [icosahedron]"}, "lowest_mixture_of_other_formulas": [{"formula": "Zr6Al7", "space_group": "R-3m", "share_of_atoms": 0.433, "formation_energy_eV_per_atom": -0.558, "structure_is_by_analogy": true}, {"formula": "ZrAl2", "space_group": "P6_3/mmc", "share_of_atoms": 0.4, "formation_energy_eV_per_atom": -0.607, "structure_is_from": "the Materials Project"}, {"formula": "Cr", "share_of_atoms": 0.167}], "energy_above_that_mixture_meV_per_atom": 9}, "notes_on_the_results": {"notes": ["Another structure of this formula, one from the Materials Project in space group R-3m, lies 1 meV per atom above the crystal, which counts as a tie, and has nearly the same volume."]}, "run_times": {"relaxation_and_ground_state": ["The learned potential PET-OMat, first guess at the structure, which DFT may not use (12 atoms): 7 s on 4 vCPUs (Intel Xeon).", "r²SCAN single point, 2 runs (12 atoms, spin-polarised): 16 s (75 k-points) and 28 s (320 k-points, light settings) on 4 vCPUs (AMD EPYC).", "r²SCAN relaxation, 5 runs (spin-polarised): from 14 s (12 atoms, 245 k-points, 6 steps) to 56 s (48 atoms, 48 k-points, 5 steps) on 16 vCPUs (AMD EPYC), summing to 2.1 min.", "r²SCAN single point, 2 runs (12 atoms, spin-polarised, light settings): 16 s (320 k-points) and 18 s (384 k-points) on 4 vCPUs (AMD EPYC).", "r²SCAN single point, 12 runs (spin-polarised): from 8 s (12 atoms, 320 k-points, light settings) to 96 s (48 atoms, 216 k-points) on 16 vCPUs (AMD EPYC), summing to 4.7 min.", "r²SCAN single point with band energies (12 atoms, 864 k-points, bands at 95 k-points, spin-polarised): 22 s on 16 vCPUs (AMD EPYC).", "Together these used 2.0 vCPU-hours."]}}